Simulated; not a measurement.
{"formula": "SrMgB12", "space_group": "P4/mmm", "property": "spin–orbit splittings at the band edges", "method": {"name": "r²SCAN with spin–orbit coupling", "program": "dft", "known_error": "In our tests on 11 semiconductors with no atom heavier than tellurium, r²SCAN's split-off energies were typically 5% under the measured ones (in Carrier and Wei, arXiv:cond-mat/0403409), while its gaps are usually too narrow, and its spin splittings have had only one test against measurement (Sakano et al., arXiv:1205.3005)."}, "notes": ["The bands, and so the gap, were made self-consistent with spin–orbit coupling, with no atom moved.", "The crystal has an inversion, which with time reversal keeps every level twofold, so no band's spins are split."], "caution": "The crystal's structure or ground state is in some doubt; see the notes after the results.", "values": {"r²SCAN_gap_without_the_coupling_eV": 0.34, "r²SCAN_gap_with_the_coupling_eV": 0.35, "valence_top_at": "X", "conduction_bottom_at": "Γ", "valence_spin_splitting_meV": 0, "valence_spin_splitting_coefficient_α_eV_Å": 0, "conduction_spin_splitting_meV": 0, "conduction_spin_splitting_coefficient_α_eV_Å": 0}, "structure": {"cell": {"a": 4.146, "c": 8.28}, "sites": [["Sr", "1a", 0, 0, 0], ["Mg", "1b", 0, 0, 0.5], ["B", "2h", 0.5, 0.5, 0.103], ["B", "2h", 0.5, 0.5, 0.4007], ["B", "8t", 0.2022, 0.5, 0.2537]], "relaxed_in": "r²SCAN", "starting_structure": "a calculated one from the Alexandria database"}, "ground_state": {"method": "r²SCAN", "program": "dft", "energy_above_hull_meV_per_atom": 65, "magnetic_order": "none"}, "notes_on_the_results": {"notes": ["Without the coupling, neither edge is a threefold level that lies clear of the other bands, so no split-off energy is given.", "The remaining notes are on the crystal's structure and ground state.", "In r²SCAN, a gap as narrow as this crystal's is often half the real one, or less."]}, "run_times": {"this_property": ["r²SCAN+SOC single point with band energies (14 atoms, 100 k-points, with a search for the band edges over many further k-points): 9 s on 16 vCPUs (AMD EPYC)."]}}